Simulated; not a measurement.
{"formula": "EuF2", "space_group": "Fm-3m", "property": "the optical frequencies, with the atoms that move in each", "method": {"name": "lattice dynamics at Γ, starting from the crystal as relaxed in revPBE", "program": "our DFT code", "run_in": "revPBE", "as_run": ["Our DFT code calculated the vibrations at Γ by perturbation theory in revPBE, for the relaxed crystal, in its magnetic order."], "in_general": "The harmonic frequencies at the zone centre of the primitive cell are calculated in the ground state's own method and magnetic order, for a metal or an insulator. They leave out the longitudinal shift, anharmonicity and the rest of the zone, so they can't show that a crystal is stable. Against 15 or more crystals' measurements, r²SCAN's and HSE06's highest frequency was typically 2 or 3% off, more if soft. Our DFT code gives the force constants, or VASP the forces on displaced atoms, from which our own scripts take them. The scripts impose the crystal's symmetry and the acoustic sum rule, and find the modes.", "caveats": ["The ground state's runs didn't search the filling of the open d or f shell, so a state of lower energy, perhaps with a gap, may have been missed."]}, "notes": ["Our DFT code calculated the vibrations at Γ by perturbation theory in revPBE, for the relaxed crystal, in its magnetic order."], "structure": {"cell": {"a": 5.967}, "sites": [["Eu", "4a", 0, 0, 0], ["F", "8c", 0.25, 0.25, 0.25]], "relaxed_in": "revPBE", "starting_structure": "a measured one from the Crystallography Open Database"}, "values": {"lowest_optical_vibration_at_Γ_in_cm⁻¹": 142, "highest_vibration_at_Γ_without_the_longitudinal_shift_in_cm⁻¹": 253}, "notes_on_the_results": {"notes": ["Optical vibrations at Γ in cm⁻¹, each with the element that has the largest share of its kinetic energy: 142 (×3, 80% F), 253 (×3, 100% F).", "Each element's frequency in cm⁻¹, if one of its atoms moved in every primitive cell, all in step, with the other atoms held, as a root mean square over sites and directions: Eu 64 and F 200. The root mean square of all the frequencies at Γ, with the three acoustic ones as zero, is 168 cm⁻¹."]}, "run_times": {"this_calculation": ["Our DFT code, revPBE DFPT Γ-point phonons with their ground state (3 atoms, 16×16×16 k-mesh, spin-polarised): 23 s on 16 vCPUs (Intel Xeon)."]}}